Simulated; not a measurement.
{"formula": "Zr2CoBi", "space_group": "P2_1/m", "property": "orbital make-up of the electronic states", "method": {"name": "r²SCAN, with Löwdin's projections of the states", "program": "our DFT code", "known_error": "In our tests on 61 crystals, our DFT code and VASP agreed within 0.05 eV on a centre and 1 point on a share nine times in ten, but another choice of orbitals often changes a share by 10 to 60% of itself, and typically moves a centre by 0.1 eV, or by 0.3 for an early metal's d and 0.7 for a metal's p."}, "notes": ["Our DFT code projects the states on free atoms' orbitals, made orthogonal by Löwdin's method, and our own script averages over energy, so counts and shares are approximate.", "A shell's centre is the mean energy of the middle 80% of its filled states, over all its element's atoms, and its marks are the means around their 10% and 90% points. Its count includes its share of the bonds, so a formally empty shell has one too.", "Energies are from the Fermi level, and states are counted down to −12 eV, or −17 for Zr 4d, Bi 6s and Bi 6p. A shell may have gaps between its marks, so its centre is a mean and needn't be a level. Weight in a distant band can pull a mark far out, and the centre too.", "Densities of states are of both spins, and are converged to about 5%, except beside narrow peaks and in dips. Those at the Fermi level are averaged over about 0.1 eV, so beside a steep edge they take in its tail.", "The rest of the states lies in shells that aren't named, such as most elements' outer s, or in no orbital, as between the atoms. Most metals' empty p shells aren't projected on, so their neighbours' counts and shares take in part of that weight.", "These states are calculated without spin–orbit coupling, which would split Bi 6p.", "The remaining notes are on the crystal's structure and ground state.", "r²SCAN puts the magnetic metals Cr, Fe and Co too low in energy beside many of their compounds, so one that has been made can seem unstable, most of all where that element is among its competing phases.", "A non-collinear magnetic order, of which none was calculated, may be lower."], "caution": "The crystal's structure or ground state is in some doubt; see the notes after the results.", "values": {"filled_shells": {"Zr 4d": {"electrons_per_atom": 3.1, "centre_eV": -1.98, "lower_mark_eV": -4.5, "upper_mark_eV": -0.4}, "Co 3d": {"electrons_per_atom": 7.8, "centre_eV": -2.21, "lower_mark_eV": -3.4, "upper_mark_eV": -1.1}, "Bi 6s": {"electrons_per_atom": 1.6, "centre_eV": -11.76, "lower_mark_eV": -12.3, "upper_mark_eV": -8.7}, "Bi 6p": {"electrons_per_atom": 3.7, "centre_eV": -3.42, "lower_mark_eV": -5.2, "upper_mark_eV": -1.1}}, "states_at_the_fermi_level_per_eV_per_atom": 0.56, "mean_states_per_eV_per_atom_in_ranges_from_the_fermi_level": {"−1.5 to 0 eV": 0.85, "−0.3 to 0 eV": 0.6, "0 to 0.3 eV": 0.56, "0 to 1.5 eV": 0.73}, "shares_at_the_fermi_level_percent": {"Zr 4d": 60, "Co 3d": 23, "Bi 6p": 6, "the rest": 10}, "states_at_the_fermi_level_per_eV_per_atom_of_its_element": {"Zr 4d": 0.67, "Co 3d": 0.53, "Bi 6s": 0.009, "Bi 6p": 0.14}}, "structure": {"cell": {"a": 5.82, "b": 3.831, "c": 7.867, "beta": 107.05}, "sites": [["Zr", "2e", 0.1572, 0.25, 0.4009], ["Zr", "2e", 0.7694, 0.25, 0.9509], ["Co", "2e", 0.1014, 0.25, 0.7904], ["Bi", "2e", 0.6081, 0.25, 0.2888]], "relaxed_in": "r²SCAN", "starting_structure": "a calculated one from the Alexandria database"}, "ground_state": {"method": "r²SCAN", "program": "our DFT code", "energy_above_hull_meV_per_atom": 74, "magnetic_order": "antiferromagnetic"}, "notes_on_the_results": {"notes": ["Within 1.5 eV of the Fermi level the density of states, per eV and atom and averaged over about 0.1 eV, is highest (1.62) at the lower end of that range. Within 1.5 eV of the Fermi level it is lowest (0.53) at +0.10 eV.", "The remaining notes are on the crystal's structure and ground state.", "Only some starts reach its moments, and DFT often gives such a metal moments that the real one lacks, so this one's may not be real."]}, "run_times": {"this_property": ["Our DFT code, r²SCAN single point with density of states (16 atoms, 180 k-points, 1,089-point k-mesh for the density of states, spin-polarised): 4.2 min on 16 vCPUs (AMD EPYC)."]}}